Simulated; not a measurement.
{"series": "Guests in place of Al at 0.0 and 4.7 Å in Al(111)", "what_changes": "the guest", "about": "These values are gathered from the members' own records, and the series may have further members that aren't given here. A pair of members is compared in the methods that have both. The methods disagree on it if two put it in opposite orders, each by more than any stated margin, and it's otherwise too close to tell if one is within that margin. Signs are counted likewise. A percentage is null where the mean size is within the margin. Agreement between methods doesn't show that they're right.", "quantities": [{"quantity": "the formation energy at the inner site, in eV", "methods_and_checks": ["Plane-wave PAW DFT in VASP 6.6.1, with its usual datasets at 450 eV. rev-vdW-DF2 made the structures, from the proposals of the learned potential PET-MAD. RPBE, BEEF-vdW and r²SCAN+rVV10 are single points on those, with all lengths scaled to each one's own lattice. The face is an ideal one, in a small cell with no other defect, and energies are electronic unless they say otherwise. The outer site is that element's outermost, and the inner one the deepest that was calculated on the same sublattice, each with its depth under the face's outermost atoms. B, C, N, O, P, S, the halogens, Ga, As, In and Sb are counted from their hydrides less H2, H from H2, Mn from its free atom, and the rest from their solids. Our check against measurements, mostly quoted ones, had only lone atoms in pure metals, with no halogen and only two on a lattice site. It added the interstitials' zero-point energies. For the deepest H's energy against the enthalpy of solution in the bulk, in 14 cases (H), rev-vdW-DF2 was off by a mean 0.11 eV (24% of their mean size), and by 21% in the changes between them, which met our mark. The first figure is 42% in RPBE, 52% in BEEF-vdW and 23% in r²SCAN+rVV10. For the face's state against the deepest, beside the enthalpy of segregation, in 15 cases (C, S, Si and H), rev-vdW-DF2 was off by a mean 0.29 eV (23% of their mean size), and by 56% in the changes between them, which missed our mark. The first figure is 25% in RPBE, 25% in BEEF-vdW and 30% in r²SCAN+rVV10. Those on a lattice site were off by 0.70 eV (50%) and 0.75 eV (79%), against measurements that we had marked beforehand as weak."], "members": [{"member": "H", "note": "At 0.0 Å the guest lies 2.1 Å off the site, at the side of the vacancy, whose own cost these energies include. At 4.7 Å the guest lies 1.5 Å off the site, at the side of the vacancy, whose own cost these energies include.", "rev-vdW-DF2": 0.9}, {"member": "B", "note": "At 0.0 Å the guest lies 2.0 Å off the site, beside or over the vacancy, rather than in it. At 4.7 Å the guest lies 1.9 Å off the site, beside or over the vacancy, rather than in it. The state at 2.4 Å has a whole plane of the film shifted sideways by 0.3 Å, so its energy may depend on the slab's size. The state at 2.4 Å isn't the lowest that was found. A structure with one of the film's atoms moved by over 1.5 Å lies 0.16 eV lower, in rev-vdW-DF2 on the structures' mesh, and such structures weren't sought for themselves."}, {"member": "N", "note": "At 0.0 Å the guest lies 1.7 Å off the site, beside or over the vacancy, rather than in it. At 4.7 Å the guest lies 2.3 Å off the site, beside or over the vacancy, rather than in it. The state at 0.0 Å isn't the lowest that was found. A structure with whole planes of the film slid sideways lies 0.60 eV lower, in rev-vdW-DF2 on the structures' mesh, and such structures weren't sought for themselves. The state at 2.4 Å isn't the lowest that was found. A structure with one of the film's atoms moved by over 1.5 Å lies 0.71 eV lower, in rev-vdW-DF2 on the structures' mesh, and such structures weren't sought for themselves.", "rev-vdW-DF2": 0.8}, {"member": "O", "note": "At 0.0 Å the guest lies 1.8 Å off the site, beside or over the vacancy, rather than in it. At 4.7 Å the guest lies 1.9 Å off the site, beside or over the vacancy, rather than in it. The state at 0.0 Å isn't the lowest that was found. A structure with the guest over 2.4 Å from the site lies 0.42 eV lower, in rev-vdW-DF2 on the structures' mesh, and such structures weren't sought for themselves. The state at 2.4 Å isn't the lowest that was found. A structure with the guest over 2.4 Å from the site lies 0.23 eV lower, in rev-vdW-DF2 on the structures' mesh, and such structures weren't sought for themselves.", "BEEF-vdW": -0.4}, {"member": "F", "note": "At 0.0 Å the guest lies 2.2 Å off the site, beside or over the vacancy, rather than in it. At 4.7 Å the guest lies 1.5 Å off the site, beside or over the vacancy, rather than in it. The state at 2.4 Å isn't the lowest that was found. A structure with the guest over 2.4 Å from the site lies 0.33 eV lower, in rev-vdW-DF2 on the structures' mesh, and such structures weren't sought for themselves.", "rev-vdW-DF2": 0.03}, {"member": "Mg", "rev-vdW-DF2": 0.06}, {"member": "Si", "BEEF-vdW": 0.5}, {"member": "P", "rev-vdW-DF2": 0.08}, {"member": "S", "note": "At 0.0 Å the guest lies 2.4 Å off the site, beside or over the vacancy, rather than in it. The state at 0.0 Å isn't the lowest that was found. A structure with the guest over 2.4 Å from the site lies 0.25 eV lower, in rev-vdW-DF2 on the structures' mesh, and such structures weren't sought for themselves.", "BEEF-vdW": 0.6}, {"member": "Ti", "rev-vdW-DF2": -1.25, "RPBE": -1.2, "BEEF-vdW": -1.26, "r²SCAN+rVV10": -1.34}, {"member": "Mn", "rev-vdW-DF2": -4.28, "RPBE": -3.69, "BEEF-vdW": -3.84, "r²SCAN+rVV10": -3.98}, {"member": "Co", "note": "The state at 0.0 Å has almost no net moment in rev-vdW-DF2, RPBE, BEEF-vdW and r²SCAN+rVV10, and a second start, from scratch, found no lower state. The state at 2.4 Å has almost no net moment in rev-vdW-DF2, RPBE, BEEF-vdW and r²SCAN+rVV10, and a second start, from scratch, found no lower state. The state at 4.7 Å has almost no net moment in rev-vdW-DF2, RPBE, BEEF-vdW and r²SCAN+rVV10, and a second start, from scratch, found no lower state."}, {"member": "Ni"}, {"member": "Cu", "rev-vdW-DF2": -0.07, "BEEF-vdW": -0.1, "r²SCAN+rVV10": -0.01}, {"member": "Zn"}, {"member": "Ga", "rev-vdW-DF2": -1.39, "RPBE": -1.05, "r²SCAN+rVV10": -1.37}, {"member": "Ge", "rev-vdW-DF2": 0.4}, {"member": "As", "rev-vdW-DF2": -0.4, "r²SCAN+rVV10": 0.01}, {"member": "Br", "note": "The state at 2.4 Å has a whole plane of the film shifted sideways by 0.4 Å, so its energy may depend on the slab's size.", "rev-vdW-DF2": 1.67, "RPBE": 2.47, "BEEF-vdW": 2.27, "r²SCAN+rVV10": 2.54}, {"member": "Zr", "rev-vdW-DF2": -1.39, "RPBE": -1.31, "BEEF-vdW": -1.32, "r²SCAN+rVV10": -1.35}, {"member": "Nb", "rev-vdW-DF2": -1.14, "r²SCAN+rVV10": -1.27}, {"member": "Mo", "r²SCAN+rVV10": -1.0}, {"member": "Pd", "rev-vdW-DF2": -1.45, "RPBE": -1.45, "BEEF-vdW": -1.4, "r²SCAN+rVV10": -1.44}, {"member": "Ag", "rev-vdW-DF2": 0.1}, {"member": "In", "rev-vdW-DF2": -1.41, "RPBE": -0.92, "BEEF-vdW": -1.1, "r²SCAN+rVV10": -1.22}, {"member": "Sb", "RPBE": 0.08, "r²SCAN+rVV10": -0.1}, {"member": "I", "note": "The state at 2.4 Å isn't the lowest that was found. A structure with whole planes of the film slid sideways lies 2.09 eV lower, in rev-vdW-DF2 on the structures' mesh, and such structures weren't sought for themselves.", "rev-vdW-DF2": 2.1, "RPBE": 2.91, "BEEF-vdW": 2.74, "r²SCAN+rVV10": 2.99}, {"member": "Hf", "rev-vdW-DF2": -1.14, "RPBE": -1.07, "BEEF-vdW": -1.08}, {"member": "Ta"}, {"member": "W"}, {"member": "Pt", "note": "The state at 4.7 Å may be a magnet, as its test with spin gave no usable energy.", "rev-vdW-DF2": -1.82, "RPBE": -1.83, "BEEF-vdW": -1.77, "r²SCAN+rVV10": -1.92}]}, {"quantity": "the energy at the outer site over that at the inner, in eV", "methods_and_checks": ["Plane-wave PAW DFT in VASP 6.6.1, with its usual datasets at 450 eV. rev-vdW-DF2 made the structures, from the proposals of the learned potential PET-MAD. RPBE, BEEF-vdW and r²SCAN+rVV10 are single points on those, with all lengths scaled to each one's own lattice. The face is an ideal one, in a small cell with no other defect, and energies are electronic unless they say otherwise. The outer site is that element's outermost, and the inner one the deepest that was calculated on the same sublattice, each with its depth under the face's outermost atoms. B, C, N, O, P, S, the halogens, Ga, As, In and Sb are counted from their hydrides less H2, H from H2, Mn from its free atom, and the rest from their solids. Our check against measurements, mostly quoted ones, had only lone atoms in pure metals, with no halogen and only two on a lattice site. It added the interstitials' zero-point energies. For the deepest H's energy against the enthalpy of solution in the bulk, in 14 cases (H), rev-vdW-DF2 was off by a mean 0.11 eV (24% of their mean size), and by 21% in the changes between them, which met our mark. The first figure is 42% in RPBE, 52% in BEEF-vdW and 23% in r²SCAN+rVV10. For the face's state against the deepest, beside the enthalpy of segregation, in 15 cases (C, S, Si and H), rev-vdW-DF2 was off by a mean 0.29 eV (23% of their mean size), and by 56% in the changes between them, which missed our mark. The first figure is 25% in RPBE, 25% in BEEF-vdW and 30% in r²SCAN+rVV10. Those on a lattice site were off by 0.70 eV (50%) and 0.75 eV (79%), against measurements that we had marked beforehand as weak."], "members": [{"member": "H", "note": "At 0.0 Å the guest lies 2.1 Å off the site, at the side of the vacancy, whose own cost these energies include. At 4.7 Å the guest lies 1.5 Å off the site, at the side of the vacancy, whose own cost these energies include.", "rev-vdW-DF2": -0.5, "BEEF-vdW": -0.66, "r²SCAN+rVV10": -0.6}, {"member": "B", "note": "At 0.0 Å the guest lies 2.0 Å off the site, beside or over the vacancy, rather than in it. At 4.7 Å the guest lies 1.9 Å off the site, beside or over the vacancy, rather than in it. The state at 2.4 Å has a whole plane of the film shifted sideways by 0.3 Å, so its energy may depend on the slab's size. The state at 2.4 Å isn't the lowest that was found. A structure with one of the film's atoms moved by over 1.5 Å lies 0.16 eV lower, in rev-vdW-DF2 on the structures' mesh, and such structures weren't sought for themselves.", "rev-vdW-DF2": -0.21, "BEEF-vdW": -0.29, "r²SCAN+rVV10": -0.24}, {"member": "N", "note": "At 0.0 Å the guest lies 1.7 Å off the site, beside or over the vacancy, rather than in it. At 4.7 Å the guest lies 2.3 Å off the site, beside or over the vacancy, rather than in it. The state at 0.0 Å isn't the lowest that was found. A structure with whole planes of the film slid sideways lies 0.60 eV lower, in rev-vdW-DF2 on the structures' mesh, and such structures weren't sought for themselves. The state at 2.4 Å isn't the lowest that was found. A structure with one of the film's atoms moved by over 1.5 Å lies 0.71 eV lower, in rev-vdW-DF2 on the structures' mesh, and such structures weren't sought for themselves.", "rev-vdW-DF2": -0.04, "RPBE": -0.01, "r²SCAN+rVV10": 0.05}, {"member": "O", "note": "At 0.0 Å the guest lies 1.8 Å off the site, beside or over the vacancy, rather than in it. At 4.7 Å the guest lies 1.9 Å off the site, beside or over the vacancy, rather than in it. The state at 0.0 Å isn't the lowest that was found. A structure with the guest over 2.4 Å from the site lies 0.42 eV lower, in rev-vdW-DF2 on the structures' mesh, and such structures weren't sought for themselves. The state at 2.4 Å isn't the lowest that was found. A structure with the guest over 2.4 Å from the site lies 0.23 eV lower, in rev-vdW-DF2 on the structures' mesh, and such structures weren't sought for themselves.", "rev-vdW-DF2": -0.34, "RPBE": -0.38, "BEEF-vdW": -0.5, "r²SCAN+rVV10": -0.43}, {"member": "F", "note": "At 0.0 Å the guest lies 2.2 Å off the site, beside or over the vacancy, rather than in it. At 4.7 Å the guest lies 1.5 Å off the site, beside or over the vacancy, rather than in it. The state at 2.4 Å isn't the lowest that was found. A structure with the guest over 2.4 Å from the site lies 0.33 eV lower, in rev-vdW-DF2 on the structures' mesh, and such structures weren't sought for themselves.", "rev-vdW-DF2": -1.39, "RPBE": -1.56, "BEEF-vdW": -1.66, "r²SCAN+rVV10": -1.64}, {"member": "Mg", "rev-vdW-DF2": -0.29, "RPBE": -0.29, "BEEF-vdW": -0.33}, {"member": "Si", "rev-vdW-DF2": -0.07, "RPBE": -0.1, "BEEF-vdW": -0.09, "r²SCAN+rVV10": -0.09}, {"member": "P", "rev-vdW-DF2": -0.33, "RPBE": -0.4, "r²SCAN+rVV10": -0.41}, {"member": "S", "note": "At 0.0 Å the guest lies 2.4 Å off the site, beside or over the vacancy, rather than in it. The state at 0.0 Å isn't the lowest that was found. A structure with the guest over 2.4 Å from the site lies 0.25 eV lower, in rev-vdW-DF2 on the structures' mesh, and such structures weren't sought for themselves.", "rev-vdW-DF2": -1.29, "RPBE": -1.49, "BEEF-vdW": -1.52, "r²SCAN+rVV10": -1.53}, {"member": "Ti", "RPBE": 0.54, "r²SCAN+rVV10": 0.59}, {"member": "Mn", "rev-vdW-DF2": 0.39, "RPBE": 0.29, "r²SCAN+rVV10": 0.24}, {"member": "Co", "note": "The state at 0.0 Å has almost no net moment in rev-vdW-DF2, RPBE, BEEF-vdW and r²SCAN+rVV10, and a second start, from scratch, found no lower state. The state at 2.4 Å has almost no net moment in rev-vdW-DF2, RPBE, BEEF-vdW and r²SCAN+rVV10, and a second start, from scratch, found no lower state. The state at 4.7 Å has almost no net moment in rev-vdW-DF2, RPBE, BEEF-vdW and r²SCAN+rVV10, and a second start, from scratch, found no lower state.", "rev-vdW-DF2": 0.3, "BEEF-vdW": 0.26}, {"member": "Ni", "rev-vdW-DF2": 0.17}, {"member": "Cu", "rev-vdW-DF2": 0.05, "RPBE": 0.02, "BEEF-vdW": 0.0, "r²SCAN+rVV10": 0.02}, {"member": "Zn", "rev-vdW-DF2": -0.1}, {"member": "Ga", "rev-vdW-DF2": -0.22, "RPBE": -0.26, "r²SCAN+rVV10": -0.21}, {"member": "Ge", "rev-vdW-DF2": -0.3, "BEEF-vdW": -0.4, "r²SCAN+rVV10": -0.34}, {"member": "As", "rev-vdW-DF2": -0.45}, {"member": "Zr", "r²SCAN+rVV10": 0.41}, {"member": "Nb", "RPBE": 0.73, "r²SCAN+rVV10": 0.77}, {"member": "Mo", "rev-vdW-DF2": 0.81, "BEEF-vdW": 0.73}, {"member": "Pd", "rev-vdW-DF2": 0.03, "RPBE": -0.04, "BEEF-vdW": -0.06, "r²SCAN+rVV10": -0.06}, {"member": "Ag", "rev-vdW-DF2": -0.2, "r²SCAN+rVV10": -0.32}, {"member": "In", "RPBE": -0.85, "BEEF-vdW": -0.93, "r²SCAN+rVV10": -0.82}, {"member": "Sb", "rev-vdW-DF2": -0.97, "RPBE": -1.06, "BEEF-vdW": -1.14, "r²SCAN+rVV10": -1.18}, {"member": "Hf", "rev-vdW-DF2": 0.65}, {"member": "Ta", "rev-vdW-DF2": 0.91, "RPBE": 0.8, "BEEF-vdW": 0.84}, {"member": "W", "rev-vdW-DF2": 0.91, "RPBE": 0.82, "BEEF-vdW": 0.85, "r²SCAN+rVV10": 0.89}, {"member": "Pt", "note": "The state at 4.7 Å may be a magnet, as its test with spin gave no usable energy.", "rev-vdW-DF2": 0.07, "RPBE": -0.01, "BEEF-vdW": -0.04, "r²SCAN+rVV10": -0.03}]}]}